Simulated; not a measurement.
{"formula": "YOF", "space_group": "Pnma", "property": "surface energy and band edges", "of": {"face": "(1 0 0)", "termination": "O, with Y at 0.09 Å beneath it as cut"}, "method": {"name": "r²SCAN on a slab, with HSE06 for the band edges that are marked so", "program": "dft", "known_error": "In our tests on ten faces, ionisation energies were on average 0.4 eV off in HSE06 and 0.8 in r²SCAN, and up to 1.1 and 1.7 too low (MgO), and seven faces' affinities 0.3 and 0.4 eV off on average, and up to 0.9 and 1.2; the surface energy is untested."}, "notes": ["The band edges are the crystal's own, and leave out the face's states in the gap.", "The cut breaks 9.7 Y–F (2.37 Å) and 9.7 Y–O (2.30 Å) bonds per nm², for the two new faces together.", "The slab is bare and stoichiometric. A learned potential (PET-OMat) chose its cut and starting positions, from which r²SCAN relaxed it, with its middle held. A reconstruction may have been missed.", "The remaining notes are on the crystal's structure and ground state.", "The gap in r²SCAN is typically 20 to 30% too narrow, by our tests."], "caution": "Some of these results are doubtful; see the notes after them.", "values": {"surface_energy_J_per_m2": 1.2, "ionisation_energy_eV": 5.87, "electron_affinity_eV": -0.14, "ionisation_energy_hse06_eV": 6.59, "electron_affinity_hse06_eV": -0.61, "gap_at_face_eV": 4.41, "filled_surface_states_above_valence_top_eV": 0.69, "empty_surface_states_below_conduction_bottom_eV": 0.91, "tensile_surface_stress_averaged_over_directions_N_per_m": 0.8, "outer_atoms_move_out_from_slab_middle_A": {"O": -0.09}}, "structure": {"cell": {"a": 7.617, "b": 3.798, "c": 5.41}, "sites": [["Y", "4c", 0.128, 0.25, 0.2118], ["O", "4c", 0.3605, 0.25, 0.4831], ["F", "4c", 0.3939, 0.25, 0.9834]], "relaxed_in": "r²SCAN", "starting_structure": "a calculated one from the Open Quantum Materials Database", "slab": {"atoms": 36, "thickness_A": 22.9, "surface_cell": {"a": 3.8, "b": 5.41, "gamma": 90.0}}}, "ground_state": {"method": "r²SCAN", "program": "dft", "energy_above_hull_meV_per_atom": 13, "magnetic_order": "none"}, "notes_on_the_results": {"notes": ["The lowest of the face's empty states lies only 0.76 eV under the vacuum level, and so may reach well outside the face.", "The gap is wider than any in our tests, so the band edges may be off by more than in those.", "Another cut of this face gives 1.14 J/m².", "The remaining notes are on the crystal's structure and ground state.", "The crystal lies 13 meV per atom above another structure of this formula, a measured one (COD 2106385) in space group R-3m."]}, "run_times": {"this_property": ["The learned potential PET-OMat, first guess at the structure, which DFT may not use (12 atoms): 12 s on 4 vCPUs (AMD EPYC).", "The learned potential PET-OMat, screening and relaxations of candidate slabs, 3 runs (at most 128 atoms): from 37 s (1 face) to 5.7 min (13 faces) on 16 vCPUs (Intel Xeon), summing to 7.4 min.", "r²SCAN relaxation in a fixed cell, 8 runs (cell with vacuum): from 12 s (24 atoms, 15 k-points, 7 steps) to 40 s (72 atoms, 10 k-points, 4 steps) on 16 vCPUs (AMD EPYC), summing to 2.7 min.", "r²SCAN single point, 5 runs (cell with vacuum): from 13 s (36 atoms, 24 k-points) to 31 s (72 atoms, 12 k-points) on 16 vCPUs (AMD EPYC), summing to 1.7 min.", "r²SCAN single point, 10 runs: from 10 s (12 atoms, 96 k-points) to 61 s (36 atoms, 24 k-points, cell with vacuum) on 4 vCPUs (AMD EPYC), summing to 3.9 min.", "r²SCAN single point with band energies, 4 runs (cell with vacuum): from 27 s (36 atoms, 24 k-points, bands at 33 k-points) to 65 s (72 atoms, 12 k-points, bands at 21 k-points) on 16 vCPUs (AMD EPYC), summing to 3.1 min.", "r²SCAN single point with band energies, 2 runs (12 atoms, bands at 1 k-point): 7 s (32 k-points) and 8 s (64 k-points) on 4 vCPUs (AMD EPYC).", "HSE06 single point with band energies (12 atoms, 32 k-points, bands at 4 k-points): 12 s on 16 vCPUs (AMD EPYC).", "HSE06 single point, 4 runs (cell with vacuum): from 1.8 min (24 atoms, 12 k-points) to 11 min (36 atoms, 8 k-points) on 16 vCPUs (AMD EPYC), summing to 21 min.", "Together these used 10 vCPU-hours.", "These runs were for 4 cuts of its faces together."]}}